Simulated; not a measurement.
{"formula": "MgTiNi2Sb2", "space_group": "I-42d", "property": "phonon spectrum", "method": {"name": "harmonic phonons by finite displacements in r²SCAN", "program": "The DFT code for the forces and phonopy 4.13 for the interpolation, with our own scripts for the force constants and sums", "known_error": "In our tests of r²SCAN on insulators without moments, the highest optical frequency at Γ, without any longitudinal shift, was typically 1.3% from the measured one (91 crystals) and the entropy at 298 K 1.2% (62), with nine in ten within about 6 and 4%, but one soft polar mode was 30% too low."}, "notes": ["The force constants are from frozen waves at 4 distinct wavevectors, on a superlattice that is at least 11 Å across.", "The LO–TO splitting is from Born charges and ε∞ found by perturbation theory with r²SCAN.", "The optical frequencies at Γ are without the shift of the longitudinal modes.", "The sums over the modes are given whether or not the crystal survives to each temperature, and leave out anharmonicity and thermal expansion.", "An instability between the calculated wavevectors could be missed, as could a weak one to a uniform strain.", "The Debye temperature is that of a Debye spectrum with the same mean frequency, and can lie far from the usual one, which rests on the sound waves.", "The dispersion's lines are in the reciprocal axes of the conventional cell, and run from Γ up to the wave that doubles the primitive cell. A point with * is interpolated, which is least sure for the lowest branches, and can make a real mode imaginary. At ζ = 0 the longitudinal modes have their shift for that direction.", "Wavevectors q are in the reciprocal axes of the conventional cell.", "The values leave out spin–orbit coupling."], "caution": "The crystal's structure or ground state is in some doubt; see the notes after the results.", "values": {"has_imaginary_modes": false, "highest_frequency_cm-1": 288, "optical_frequencies_at_gamma_cm-1": [117, 117, 121, 123, 123, 127, 127, 141, 141, 175, 175, 182, 194, 194, 207, 210, 220, 222, 222, 229, 242, 243, 247, 252, 252, 263, 263, 268, 271, 271, 278, 279, 279], "highest_longitudinal_frequency_at_gamma_cm-1": 288, "frequencies_at_zone_boundary_cm-1": {"q = (0, 0, 1)": [79, 79, 82, 82, 118, 118, 120, 120, 127, 127, 131, 131, 176, 176, 182, 182, 202, 202, 207, 207, 216, 216, 228, 228, 256, 256, 261, 261, 261, 261, 275, 275, 275, 275, 286, 286], "q = (1/2, 0, 1/2)": [88, 92, 93, 95, 118, 123, 123, 129, 135, 139, 141, 148, 176, 182, 182, 191, 192, 204, 209, 214, 217, 223, 225, 236, 241, 242, 252, 255, 260, 264, 269, 269, 277, 280, 283, 286], "q = (1/2, 1/2, 0)": [107, 107, 108, 108, 109, 109, 112, 112, 148, 148, 165, 165, 178, 178, 188, 188, 198, 198, 210, 210, 216, 216, 230, 230, 242, 242, 253, 253, 262, 262, 267, 267, 275, 275, 283, 283]}, "dispersion_cm-1": {"(ζ, 0, 0)": {"ζ = 0": [0, 0, 0, 117, 117, 121, 123, 123, 127, 127, 141, 141, 175, 178, 182, 194, 195, 207, 209, 220, 222, 223, 229, 242, 243, 247, 252, 258, 263, 268, 270, 271, 275, 278, 279, 288], "ζ = 1/2*": [80, 81, 106, 109, 112, 112, 123, 127, 133, 141, 148, 150, 177, 180, 181, 190, 193, 206, 211, 211, 217, 220, 225, 237, 240, 245, 249, 256, 259, 266, 268, 273, 274, 281, 281, 286], "ζ = 1": [79, 79, 82, 82, 118, 118, 120, 120, 127, 127, 131, 131, 176, 176, 182, 182, 202, 202, 207, 207, 216, 216, 228, 228, 256, 256, 261, 261, 261, 261, 275, 275, 275, 275, 286, 286]}, "(ζ, ζ, 0)": {"ζ = 0": [0, 0, 0, 117, 117, 121, 123, 123, 127, 127, 141, 141, 175, 178, 182, 194, 195, 207, 209, 220, 222, 223, 229, 242, 243, 247, 252, 258, 263, 268, 270, 271, 275, 278, 279, 288], "ζ = 1/4*": [61, 62, 101, 116, 120, 121, 123, 126, 128, 138, 145, 145, 177, 179, 181, 194, 194, 206, 212, 217, 218, 225, 227, 235, 241, 245, 253, 254, 258, 266, 271, 272, 272, 278, 281, 285], "ζ = 1/2": [107, 107, 108, 108, 109, 109, 112, 112, 148, 148, 165, 165, 178, 178, 188, 188, 198, 198, 210, 210, 216, 216, 230, 230, 242, 242, 253, 253, 262, 262, 267, 267, 275, 275, 283, 283]}, "(0, 0, ζ)": {"ζ = 0": [0, 0, 0, 117, 117, 121, 123, 123, 127, 127, 141, 141, 175, 175, 192, 194, 194, 207, 209, 220, 222, 222, 229, 242, 243, 249, 252, 252, 263, 263, 271, 271, 278, 279, 279, 287], "ζ = 1/2*": [44, 44, 76, 107, 107, 121, 121, 127, 127, 131, 131, 133, 175, 175, 188, 190, 200, 200, 212, 216, 219, 219, 224, 232, 252, 254, 254, 258, 262, 262, 272, 272, 278, 278, 283, 286], "ζ = 1": [79, 79, 82, 82, 118, 118, 120, 120, 127, 127, 131, 131, 176, 176, 182, 182, 202, 202, 207, 207, 216, 216, 228, 228, 256, 256, 261, 261, 261, 261, 275, 275, 275, 275, 286, 286]}}, "density_of_states": {"bin_width_cm-1": 20, "percent_of_modes": [0, 0, 1, 2, 4, 10, 11, 6, 4, 9, 12, 8, 13, 15, 6]}, "mean_frequency_cm-1": 195, "mean_frequency_by_element_cm-1": {"Mg": 249, "Ti": 228, "Ni": 200, "Sb": 148}, "debye_temperature_of_the_mean_frequency_K": 375, "widest_gap_cm-1": 10, "branch_groups": [{"branches": 12, "range_cm-1": [0, 165], "kinetic_energy_percent": {"Sb": 72, "Ni": 19}}, {"branches": 24, "range_cm-1": [175, 288], "kinetic_energy_percent": {"Ni": 41, "Mg": 23, "Ti": 22, "Sb": 14}}], "zero_point_energy_meV_per_atom": 36.3, "vibrational_free_energy_meV_per_atom": {"50 K": 36, "100 K": 34, "200 K": 19, "298 K": -6, "600 K": -126, "1000 K": -344}, "vibrational_entropy_J_per_K_mol_atoms": {"50 K": 1.8, "100 K": 7.9, "200 K": 20.2, "298 K": 29.0, "600 K": 45.8, "1000 K": 58.3}, "isochoric_heat_capacity_J_per_K_mol_atoms": {"50 K": 4.7, "100 K": 13.6, "200 K": 21.0, "298 K": 23.0, "600 K": 24.4, "1000 K": 24.8}, "isochoric_specific_heat_at_298_K_J_per_g_K": 0.319, "mean_on_site_force_constant_N_per_m": {"Mg": 92, "Ti": 154, "Ni": 147, "Sb": 178}, "rms_displacement_along_one_axis_at_298_K_Å": {"Mg": 0.085, "Ti": 0.068, "Ni": 0.071, "Sb": 0.065}, "rms_displacement_along_one_axis_at_0_K_Å": {"Mg": 0.055, "Ti": 0.041, "Ni": 0.04, "Sb": 0.033}, "rms_displacement_by_axis_at_298_K_Å": {"Mg": {"c": 0.083, "perpendicular to c": 0.085}, "Ti": {"c": 0.068, "perpendicular to c": 0.067}, "Ni": {"c": 0.071, "perpendicular to c": 0.07}, "Sb": {"c": 0.066, "perpendicular to c": 0.065}}}, "structure": {"cell": {"a": 5.952, "c": 11.931}, "sites": [["Mg", "4a", 0, 0, 0], ["Ti", "4b", 0, 0, 0.5], ["Ni", "8d", 0.2689, 0.25, 0.125], ["Sb", "8c", 0, 0, 0.2468]], "relaxed_in": "r²SCAN", "starting_structure": "a calculated one from the Open Quantum Materials Database"}, "ground_state": {"method": "r²SCAN", "program": "dft", "energy_above_hull_meV_per_atom": 0, "magnetic_order": "none"}, "notes_on_the_results": {"notes": ["The zone's boundary is listed only where a wave doubles the cell. The softest mode there has 63% of its kinetic energy on Sb and 24% on Ni, and moves the atoms mostly perpendicular to c.", "The remaining notes are on the crystal's structure and ground state.", "Without spin–orbit coupling, a narrow gap in r²SCAN of a compound of Sb, Te, Hg or Tl can be too wide as well as too narrow."]}, "run_times": {"this_property": ["r²SCAN single point (12 atoms, 256 k-points): 38 s on 4 vCPUs (AMD EPYC).", "r²SCAN single point, 45 runs: from 24 s (12 atoms, 256 k-points) to 1.8 min (24 atoms, 128 k-points) on 16 vCPUs, summing to 42 min.", "r²SCAN DFPT permittivity and Born charges with their ground state (12 atoms, 200 k-points, further k-points of its own for the field's response): 40 s on 16 vCPUs (AMD EPYC).", "phonopy, phonon spectrum and thermal properties from given force constants (12 atoms): 3 s on 4 vCPUs (AMD EPYC).", "phonopy, phonon density of states from given force constants (12 atoms): 2 s on 4 vCPUs (AMD EPYC).", "phonopy, phonon dispersion from given force constants (12 atoms): 2 s on 4 vCPUs (AMD EPYC).", "Together these used 11 vCPU-hours."]}}